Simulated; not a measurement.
{"material": "amorphous Fe₈₃B₁₀Si₇", "nominal_atomic_percent": {"B": 10.0, "Fe": 83.0, "Si": 7.0}, "how_its_cells_were_made": "The learned potential PET-OMat-S 1.0 cooled 4 melts of about 100 atoms (starting temperature 2500 to 2700 K) at 68 to 220 K/ps, with its pressure corrected to DFT's, to 45% of their starting temperature, and then to 300 K in a few ps. VASP, in r²SCAN at one k-point, with collinear spin from a ferromagnetic start, then relaxed each glass's atoms and volume at 0 K. So fast a quench leaves more disorder than a real glass has, and the composition may really crystallise or unmix.", "cell": "Number 1 of 4. One cell's values scatter about the glass's.", "atoms_in_the_cell": {"B": 10, "Fe": 83, "Si": 7}, "structure": {"method": "A learned potential's quench, relaxed in r²SCAN by VASP.", "cubic_cell_side_angstrom": 10.4, "positions_angstrom": {"B": [[9.58, 2.2, 0.38], [4.72, 7.8, 9.37], [3.77, 7.98, 2.45], [6.22, 0.23, 0.4], [5.0, 1.92, 6.45], [9.47, 7.49, 1.76], [1.76, 10.06, 4.28], [5.81, 5.17, 4.76], [8.45, 8.51, 5.07], [10.23, 6.87, 7.28]], "Fe": [[5.01, 3.2, 4.97], [9.57, 5.88, 3.14], [6.14, 8.62, 0.04], [0.18, 0.87, 3.6], [7.09, 5.45, 2.83], [3.45, 1.09, 5.19], [9.71, 5.39, 5.7], [5.01, 1.98, 0.53], [3.05, 5.94, 2.63], [10.25, 3.43, 3.95], [1.26, 7.32, 1.61], [8.13, 9.38, 1.31], [3.27, 3.51, 1.43], [9.62, 0.86, 7.44], [6.96, 2.77, 2.97], [2.15, 9.4, 2.3], [0.69, 1.15, 9.65], [5.24, 4.2, 7.2], [8.01, 7.83, 3.15], [2.4, 1.23, 3.05], [2.7, 2.69, 9.56], [7.45, 2.06, 0.5], [3.13, 2.85, 6.73], [1.83, 6.72, 6.64], [4.03, 6.37, 8.11], [6.33, 4.29, 0.89], [8.22, 7.57, 6.89], [0.94, 2.65, 7.87], [1.34, 4.15, 6.0], [5.9, 6.41, 6.45], [4.34, 10.12, 9.53], [9.01, 3.91, 1.77], [10.29, 8.83, 3.15], [3.05, 8.55, 8.18], [6.38, 0.39, 2.44], [4.95, 6.91, 3.98], [10.31, 7.58, 5.29], [3.64, 5.33, 5.45], [6.54, 3.31, 9.03], [2.44, 4.65, 8.15], [6.3, 8.68, 5.17], [7.05, 2.18, 6.88], [4.32, 9.97, 1.55], [6.39, 6.2, 9.09], [3.32, 7.89, 0.38], [4.74, 10.27, 6.85], [0.84, 2.38, 1.65], [4.15, 9.54, 4.02], [2.6, 3.46, 3.95], [7.81, 4.83, 7.42], [1.06, 1.65, 5.64], [7.72, 6.76, 0.8], [2.15, 9.36, 6.1], [5.84, 8.44, 7.81], [8.86, 1.38, 2.21], [8.1, 10.09, 3.88], [10.34, 4.89, 8.08], [4.92, 6.26, 0.99], [1.25, 6.99, 9.1], [2.38, 7.81, 4.22], [5.9, 8.28, 2.37], [7.7, 10.04, 6.6], [8.86, 0.39, 9.86], [6.7, 0.61, 8.82], [9.47, 3.16, 6.45], [4.89, 4.43, 3.0], [4.67, 1.94, 8.44], [0.11, 8.91, 7.91], [9.93, 8.41, 10.4], [8.93, 2.66, 8.78], [2.31, 0.55, 7.91], [8.35, 4.58, 9.96], [8.64, 1.63, 4.95], [0.55, 3.75, 10.13], [7.65, 6.39, 4.93], [10.13, 9.91, 5.52], [7.99, 8.77, 8.98], [7.48, 3.91, 5.05], [2.44, 5.46, 0.11], [6.06, 0.93, 4.87], [9.01, 6.69, 8.92], [0.25, 10.39, 1.25], [10.12, 5.89, 0.52]], "Si": [[1.33, 5.73, 4.31], [2.66, 1.0, 0.72], [4.6, 1.89, 3.02], [4.07, 7.9, 6.06], [1.09, 4.65, 2.06], [1.69, 9.33, 9.94], [4.48, 4.35, 9.66]]}}, "density": {"method": "The volume that VASP's r²SCAN gave after the learned potential's quench.", "known_error": "Against 31 measured amorphous metals it was 3% high on average, and its root-mean-square error in a change was 9%.", "g_per_cm3": 7.29}}